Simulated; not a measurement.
{"formula": "Rb3EuSb2O6", "space_group": "P-3m1", "property": "band gap", "method": {"name": "HSE06, without phonons or spin–orbit coupling", "program": "dft", "known_error": "We have no test on trivalent europium, whose empty 4f level may set the gap, and in our tests on three chalcogenides of divalent europium, whose gaps start from 4f levels, HSE06 was 1 to 1.5 eV narrower than the measured gap."}, "notes": ["The least direct gap is taken within one spin.", "Spin–orbit coupling, which is left out, splits a partly filled f shell, and may change this gap markedly.", "The remaining notes are on the crystal's structure and ground state.", "r²SCAN puts Eu's filled 4f levels too high, which narrows the gap of a compound of divalent Eu or closes it, and its volume can be 5% too small. It also binds trivalent Eu too weakly, by about 0.6 eV for each Eu atom beyond its usual error, in our test against measurement.", "r²SCAN can choose the wrong magnetic order, or give one to a crystal that really has none."], "caution": "The crystal's structure or ground state is in some doubt; see the notes after the results.", "structure": {"cell": {"a": 6.205, "c": 7.461}, "sites": [["Rb", "1a", 0, 0, 0], ["Rb", "2d", "1/3", "2/3", 0.3445], ["Eu", "1b", 0, 0, 0.5], ["Sb", "2d", "1/3", "2/3", 0.807], ["O", "6i", 0.1748, 0.8252, 0.6841]], "relaxed_in": "r²SCAN", "starting_structure": "a guess, made by putting other elements into another crystal's structure, and relaxing or resizing it with learned potentials"}, "values": {"band_gap_eV": 2.52, "gap_type": "between opposite spins", "valence_top_at": "Γ", "conduction_bottom_at": "H", "least_direct_gap_eV": 2.79, "least_direct_gap_at": "L", "band_gap_with_spin_orbit_eV": null}, "ground_state": {"method": "r²SCAN", "program": "dft", "energy_above_hull_meV_per_atom": 0, "band_gap_eV": 0.55, "band_gap_with_spin_orbit_eV": 0.53, "magnetic_order": "ferromagnetic", "kind_of_order_is_decided_in_this_method": false}, "notes_on_the_results": {"notes": ["The valence top is in the minority spin, and the conduction bottom in the other.", "HSE06 with spin–orbit coupling isn't set up here for magnets. The change that the coupling makes in r²SCAN would leave a gap of 2.50 eV, but what it does to this partly filled shell there needn't hold in HSE06.", "The remaining notes are on the crystal's structure and ground state.", "Its Eu has a moment of about 6 μB, which marks it as trivalent, or nearly so. The real trivalent ion has no moment in its ground state, since its orbital moment, which is left out here, cancels its spin. r²SCAN also puts its one empty majority-spin 4f level at or just above the Fermi level, which closes any real gap or makes it far too narrow.", "The magnetic order is undecided, since the lowest states are too close to rank with confidence."]}, "run_times": {"this_property": ["HSE06 single point with band energies (12 atoms, 36 k-points, bands at 4 k-points, spin-polarised): 45 s on 16 vCPUs (Intel Xeon)."]}}